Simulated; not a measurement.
{"formula": "SnGeO4", "space_group": "Cmmm", "property": "point defect", "of": {"defect": "interstitial Sn"}, "method": {"name": "HSE06 supercell at one k-point, with the atoms held where r²SCAN left them after a search in PBEsol, and corrected for its size", "program": "VASP 6.6.1, with our DFT code for the band gap and the permittivities, and pydefect 0.10.1 for the correction", "known_error": "This sort of defect wasn't checked systematically, but donors' levels deeper than 0.1 eV were 0.3 eV from measured ones on average, and anion vacancies' 0.5 eV."}, "notes": ["Charges from +4 to 0 were calculated, in a supercell of 78 atoms whose images lie 9.7 Å apart. There, at one mean-value k-point, away from Γ, VASP relaxed 19 defect structures with PBEsol, and then, with r²SCAN, the best at each charge that the defect held. A relaxation stops, often at its first step in the second functional, once it is predicted to gain under 4 meV more in the first or 8 meV in the second, and that gain is counted. One that runs out of steps may have up to 50 meV left. The size correction (after Kumagai and Oba) uses a static permittivity of 11.7 to 13.8 by axis.", "VASP then ran HSE06 on four of the defect's structures and on the perfect cell, with the atoms held. Those are the states that were stable in r²SCAN or might become so, and the hybrid hasn't tested any other charge. The valence-band top is the perfect cell's highest level, moved by r²SCAN's step from its k-point to the true top, and the gap of 3.0 eV is HSE06's by our DFT code. These values leave out spin–orbit coupling, which hardly changes the ground state's gap.", "Only its likeliest places were calculated, so a lower one may have been missed. Only the nearest neighbours are listed, so longer bonds may be left out.", "The remaining notes are on the crystal's structure and ground state.", "The gap of an oxide of Zn, Cd, In or tetravalent Sn in r²SCAN is often half the real one."], "caution": "Some of these results are doubtful; see the notes after them.", "structure": {"cell": {"a": 6.428, "b": 6.545, "c": 3.043}, "sites": [["Sn", "2a", 0, 0, 0], ["Ge", "2c", 0.5, 0, 0.5], ["O", "4h", 0.2084, 0, 0.5], ["O", "4i", 0, 0.3166, 0]], "relaxed_in": "r²SCAN", "starting_structure": "a calculated one from the Open Quantum Materials Database"}, "values": {"host_band_gap_eV": 2.97, "stable_charges": null, "transition_levels": [{"charges": "+4/+2", "above_valence_band_eV": null, "below_conduction_band_eV": null}, {"charges": "+2/+1", "above_valence_band_eV": null, "below_conduction_band_eV": null}, {"charges": "+1/0", "above_valence_band_eV": null, "below_conduction_band_eV": null}]}, "ground_state": {"method": "r²SCAN", "program": "our DFT code", "energy_above_hull_meV_per_atom": 51, "magnetic_order": "none"}, "notes_on_the_results": {"notes": ["As the Fermi level rises through the gap, the defect's charge seems to go from +4 to +2, then +1, then 0. (+4/+2) isn't settled: at a charge of +3, no state was found that holds its electron, but with a calculated band mass of 0.23 free-electron masses that would be bound too tightly for a hydrogen-like model. Whatever that state's energy, the charges +4 and +2 cross 2.49 eV above the valence-band top and 0.48 eV below the conduction-band bottom. The charge of +2 may not be stable at all, since the state at a charge of +3 may lie lower. (+2/+1) is shallow: no deeper state of its electron was found, and a hydrogen-like model with a calculated band mass of 0.23 free-electron masses binds it by roughly 0.08 eV. (+1/0) is shallow: no deeper state of its electron was found, and a hydrogen-like model with a calculated band mass of 0.23 free-electron masses binds it by roughly 0.02 eV. No negative state was found to be stable in the gap.", "Counting from the valence-band top, the study from r²SCAN's energies, in the same gap, has (+4/+2) unsettled at 2.52 eV; (+2/+1) shallow, about 0.08 eV from the conduction-band bottom by a hydrogen-like model; (+1/0) shallow, about 0.02 eV from the conduction-band bottom by a hydrogen-like model.", "At a charge of +2, it has 4 O at 1.96 to 2.09 Å, and one Ge atom has moved 1.2 Å away from it. At a charge of +4, it has 6 O at 1.91 to 2.32 Å, and one Sn atom has moved 1.8 Å away from it.", "In HSE06 some of the charge is in a band at a charge of +1, so that state is left out.", "No run was made at a negative charge, since the search stops where PBEsol shows no level of the defect's own for more electrons, so such a state isn't ruled out.", "These further numbers aren't settled. A state at a charge of +1 isn't counted, since some of the charge is in a band. If it is counted, then by HSE06's own states, at +4, +3, +2 and +1, (+4/+3) lies 0.02 eV inside the conduction band, and (+2/+1) lies 0.87 eV inside the conduction band. The energy of so spread an electron depends on the cell. At its one k-point, the perfect crystal's lowest empty level lies 1.18 eV above the conduction-band bottom, and the electron gains up to 0.16 eV by exchange with itself.", "HSE06 often makes so wide a gap too narrow, by a few tenths of an eV or, in the widest, by over 2 eV, so levels may lie further from one edge or both than is given, and one just inside the true gap may be missed."]}, "run_times": {"this_property": ["Our DFT code, r²SCAN single point (6 atoms, 128 k-points): 4 s on 4 vCPUs (Intel Xeon 6975P-C).", "Our DFT code, HSE06 single point (6 atoms, 128 k-points): 8 s on 16 vCPUs (Intel Xeon).", "Our DFT code, r²SCAN single point with band energies (6 atoms, 432 k-points, bands at 4 k-points): 6 s on 4 vCPUs (Intel Xeon 6975P-C).", "Our DFT code, r²SCAN DFPT Γ-point phonons, permittivity and Born charges with their ground state (6 atoms, 216 k-points, further k-points of its own for the field's response): 48 s on 4 vCPUs (Intel Xeon 6975P-C).", "pydefect, finite-size charge corrections, 23 runs: 2 to 4 s each on 4 vCPUs, summing to 57 s.", "Its runs, timed or not, include those on the perfect crystal, and the semilocal search for the defect's structures."]}}